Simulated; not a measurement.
{"formula": "Mn7SiO12", "space_group": "Fdd2", "property": "relaxed structure and ground state", "method": {"name": "PBEsol", "program": "dft", "in_general": "The crystal is relaxed with density functional theory in a plane-wave PAW code, using PBEsol, a GGA functional, with spin. DFT starts from a learned potential's guess (PET-MAD or PET-OMat) where that lies near the starting structure, and from the starting structure too where the guess goes far. A few collinear magnetic orders are tried wherever a moment survives, and the relaxation keeps the starting symmetry unless such an order lowers it. All this is at 0 K, for perfectly ordered crystals, without zero-point energy, spin–orbit coupling, a Hubbard U or long-range dispersion forces."}, "structure": {"cell": {"a": 13.292, "b": 18.486, "c": 13.291}, "sites": [["Mn", "8a", 0, 0, 0], ["Mn", "8a", 0, 0, 0.2288], ["Mn", "8a", 0, 0, 0.4612], ["Mn", "8a", 0, 0, 0.7381], ["Mn", "16b", 0.0193, 0.2498, 0.98], ["Mn", "16b", 0.1065, 0.1248, 0.5868], ["Mn", "16b", 0.1072, 0.3748, 0.3729], ["Mn", "16b", 0.1239, 0.1246, 0.3551], ["Mn", "16b", 0.1246, 0.375, 0.1044], ["Si", "16b", 0.0003, 0.2499, 0.2305], ["O", "16b", 0.0163, 0.0681, 0.8934], ["O", "16b", 0.0178, 0.4305, 0.0632], ["O", "16b", 0.0235, 0.3012, 0.1338], ["O", "16b", 0.0237, 0.1994, 0.8278], ["O", "16b", 0.0253, 0.4321, 0.8507], ["O", "16b", 0.0266, 0.0684, 0.107], ["O", "16b", 0.0837, 0.181, 0.4622], ["O", "16b", 0.0861, 0.3183, 0.4963], ["O", "16b", 0.0963, 0.3013, 0.7066], ["O", "16b", 0.0976, 0.1991, 0.2536], ["O", "16b", 0.1211, 0.0677, 0.7057], ["O", "16b", 0.1223, 0.4312, 0.2564]], "relaxed_in": "PBEsol", "starting_structure": "a measured one from the Crystallography Open Database", "before_relaxation": {"space_group": "I4_1/acd", "origin_choice": 2, "cell": {"a": 9.427, "c": 18.695}, "sites": [["Mn", "8b", 0, 0.25, 0.125], ["Mn", "16c", 0, 0, 0], ["Mn", "16e", 0.0337, 0, 0.25], ["Mn", "16f", 0.2326, 0.4826, 0.125], ["Si", "8a", 0, 0.25, 0.375], ["O", "32g", 0.078, 0.134, 0.9254], ["O", "32g", 0.105, 0.1003, 0.6961], ["O", "32g", 0.1452, 0.0734, 0.0568]]}}, "values": {"volume_Å3_per_atom": 10.21, "density_g_per_cm3": 4.92, "formation_energy_eV_per_atom": -1.786, "band_gap_eV": 0.13, "least_direct_gap_eV": 0.13, "magnetic_order": "antiferromagnetic", "net_spin_moment_μB_per_formula_unit": 0.0, "largest_atomic_spin_moment_μB": 3.81}, "measured": ["Measured at an unlisted temperature, in space group I4_1/acd: a = 9.427 Å and c = 18.695 Å (Miletich et al., Physics and Chemistry of Minerals, 1998; COD 9006542). The relaxed volume is 1.7% smaller. The relaxed crystal is less symmetric than the measured one: its cell's shape differs by strains of up to 0.6%, and its atoms are displaced by up to 0.11 Å."], "notes_on_the_results": {"notes": ["Relaxed Mn₇SiO₁₂: space group Fdd2, 80 atoms in the primitive cell, 10.21 Å³ per atom, 4.92 g/cm³", "The crystal began in space group I4_1/acd with 80 atoms in the primitive cell, and lost some of that symmetry.", "Neighbours: Mn1, Mn3, Mn5, Mn7, Mn8 and Mn9 have 6 O (4 at 1.84 to 1.97 and 2 at 2.23 to 2.30 Å). Mn2 and Mn4 have 8 O (4 at 2.08 and 4 at 2.43 to 2.67 Å). Mn6 has 6 O (4 at 1.90 to 1.98 and 2 at 2.29 Å). Si has 4 O at 1.63 Å [SiO₄ tetrahedron]. O1 and O8 have 4 Mn (3 at 1.86 to 1.97 and 1 at 2.43 to 2.53 Å). O2 and O7 have 4 Mn (3 at 1.84 to 1.98 and 1 at 2.56 to 2.67 Å). O3, O4, O9 and O10 have 1 Si at 1.63 Å and 3 Mn (1 at 1.95 to 1.96 and 2 at 2.23 to 2.30 Å). O5, O6, O11 and O12 have 4 Mn at 1.88 to 2.29 Å. The shortest Mn–Mn distance is 3.04 Å and Mn–Si 3.29 Å.", "Formation energy: −1.786 eV per atom, from α-Mn (space group I-43m, taken as ferrimagnetic, unlike the real metal), Si (space group Fd-3m) and O₂ molecules.", "Magnetism: antiferromagnetic, with no net moment. Spins are parallel out to 3.10 Å, and opposed in all of the Mn3–Mn8 pairs at 3.16 Å and in half of the Mn5–Mn9 pairs at 3.17 Å. The moments within atomic spheres, whose radii are about 0.4 of each atom's shortest bond and so grow with it, are Mn4 ±3.80, Mn2 ±3.81, Mn9 ±2.99, Mn8 ±3.01, Mn7 ±2.99, Mn6 ±3.19, Mn5 ±3.11, Mn1 ±3.13, Mn3 ±3.10, O4 ±0.09, O10 ±0.09, O6 ±0.05, O12 ±0.03, O2 ±0.04, O7 ±0.03 μB.", "This is the lowest state found from 81 collinear starts. On the structure relaxed from parallel spins, rougher runs with fewer k-points give the states these energies in meV per Mn, by the share of Mn–Mn pairs that are opposed: this order (none at 3.07 Å, none at 3.09 Å, half at 3.19 Å, half at 3.44 Å and 1/3 at 4.66 Å), −30; none at 3.07 Å, all at 3.09 Å, half at 3.19 Å, half at 3.44 Å and 2/3 at 4.66 Å, −26; all at 3.07 Å, none at 3.09 Å, half at 3.19 Å, half at 3.44 Å and 1/3 at 4.66 Å, −26; all at 3.07 Å, none at 3.09 Å, half at 3.19 Å, half at 3.44 Å and 2/3 at 4.66 Å, −25; parallel, 0. With each relaxed and with the full k-points, this state lies 40 meV per Mn below parallel spins. The list leaves out further states, from −24 up.", "Band gap (PBEsol): 0.13 eV, direct, at a point near k = (0.66, 0.14, 0). Here k is in the reciprocal axes of the conventional cell."]}, "run_times": {"this_calculation": ["The learned potential PET-OMat, first guess at the structure, which DFT may not use (80 atoms): 14 s on 4 vCPUs (AMD EPYC).", "PBEsol single point, 91 runs (spin-polarised): from 13 s (80 atoms, 16 k-points, light settings) to 3.4 min (80 atoms, 4×4×4 k-mesh) on 16 vCPUs, summing to 70 min.", "PBEsol relaxation, 6 runs (80 atoms, spin-polarised): from 61 s (3×3×3 k-mesh, 7 steps) to 4.4 min (75 k-points, 8 steps) on 16 vCPUs, summing to 15 min.", "PBEsol single point with band energies, 3 runs (80 atoms, 4×4×4 k-mesh, spin-polarised): from 2.7 min (bands at 35 k-points) to 3.7 min (bands at 44 k-points) on 16 vCPUs, summing to 9.1 min.", "Together these used 25 vCPU-hours."]}}